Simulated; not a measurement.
{"formula": "Ti6Co2Pd", "space_group": "Immm", "property": "magnetic ground state among collinear orders", "method": {"name": "r²SCAN", "program": "dft", "known_error": "On metals of V to Ni other than oxides and halides in our tests, it told rightly whether a magnet has a net moment or is an antiferromagnet in 82 of 96, made strong magnets' net moments 14% too large on average, and gave moments to 13 of 22 that have no magnetic order. Its competing phases and elements may have used any of our builds. Put on one zero, their energies agreed within 0.13 meV per atom in nine of ten, but about one magnetic run in fifty ended in another state."}, "notes": ["r²SCAN puts the magnetic metals Cr, Fe and Co too low in energy beside many of their compounds, so one that has been made can seem unstable, most of all where that element is among its competing phases."], "structure": {"cell": {"a": 7.728, "b": 7.997, "c": 8.991}, "sites": [["Ti", "8l", 0, 0.2951, 0.2303], ["Ti", "8m", 0.2027, 0, 0.1715], ["Ti", "8n", 0.3024, 0.3098, 0], ["Co", "4g", 0, 0.1593, 0], ["Co", "4i", 0, 0, 0.3642], ["Pd", "2b", 0, 0.5, 0.5], ["Pd", "2d", 0.5, 0, 0.5]], "relaxed_in": "r²SCAN", "starting_structure": "a calculated one from the Alexandria database"}, "values": {"magnetic_order": "none", "kind_of_order_is_decided_in_this_method": true, "net_moment_μB_per_formula_unit": 0.0}, "ground_state": {"method": "r²SCAN", "program": "dft", "energy_above_hull_meV_per_atom": 106}, "notes_on_the_results": {"notes": ["No lower state came from starting with parallel or opposed spins. The first, coarse run had moments, which died in the relaxation."]}}